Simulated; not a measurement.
{"formula": "Cs2RhCl6", "space_group": "Fm-3m", "property": "effective masses", "method": {"name": "r²SCAN+rVV10 without spin–orbit coupling or phonons, as the bare bands' conductivity masses, averaged over each edge's carriers at 300 K", "program": "The DFT code and BoltzTraP2 26.3.1"}, "notes": ["The distance to the next band is the least at one k-point, among the states within 0.1 eV of the edge.", "The masses are averaged over magnetic domains.", "A density-of-states mass is that of one band with both spins which would hold as many carriers.", "The moments are held in their order, which a real crystal may have lost at 300 K. Another order, even of nearly the same energy, can halve or double a heavy mass.", "The remaining notes are on the crystal's structure and ground state.", "Without a U, the gap in r²SCAN+rVV10 of a compound with moments on an open d shell can be several times too narrow.", "r²SCAN+rVV10 can choose the wrong magnetic order, or give one to a crystal that really has none."], "caution": "Some of these results are doubtful; see the notes after them.", "structure": {"cell": {"a": 10.092}, "sites": [["Cs", "8c", 0.25, 0.25, 0.25], ["Rh", "4a", 0, 0, 0], ["Cl", "24e", 0.231, 0, 0]], "relaxed_in": "r²SCAN+rVV10", "starting_structure": "a calculated one, made by putting other elements into a structure from the Materials Project or the Crystallography Open Database and relaxing it with the learned potential PET-OMat"}, "values": {"electron_mass_mₑ": 5.0, "electron_density_of_states_mass_mₑ": 2.7, "effective_density_of_conduction_states_at_300_K_per_cm3": 1.1e+20, "conduction_bottom_at": "L", "distance_to_the_next_conduction_band_of_its_spin_eV": 2.04, "distance_to_the_conduction_bottom_of_the_other_spin_eV": 1.66, "hole_mass_mₑ": 4.6, "hole_density_of_states_mass_mₑ": 5.3, "effective_density_of_valence_states_at_300_K_per_cm3": 3e+20, "valence_top_at": "X", "distance_to_the_next_valence_band_of_its_spin_eV": 0.07, "distance_to_the_valence_top_of_the_other_spin_eV": 0.25}, "ground_state": {"method": "r²SCAN+rVV10", "program": "dft", "energy_above_hull_meV_per_atom": 0, "magnetic_order": "ferromagnetic"}, "notes_on_the_results": {"notes": ["The gap of these bands, 0.10 eV, is well under HSE06's, 1.46, so their edges may be other states than the real ones, or have other shapes.", "The remaining notes are on the crystal's structure and ground state.", "A distortion to a lower symmetry strains the crystal by up to 0.5%, which is averaged out in the structure that is given.", "The ground state leaves out spin–orbit coupling, which is strong on Rh, and can change or remove the moments, and with them the order and any gap."], "on_the_method": {"known_error": "We have no test on magnets or on bands as narrow as its electrons' and holes', whose masses depend strongly on the functional, and whose real carriers often hop as small polarons."}}, "run_times": {"this_property": ["r²SCAN+rVV10 single point with band energies, 5 runs (9 atoms, 196 k-points, spin-polarised): from 10 s (bands at 65 k-points) to 30 s (bands at 320 k-points) on 16 vCPUs (AMD EPYC), summing to 99 s.", "BoltzTraP2, band interpolation and Boltzmann transport (9 atoms, 8 bands, 250 irreducible k-points): 5 s on 4 vCPUs (Intel Xeon).", "Together these used 27 vCPU-minutes."]}}